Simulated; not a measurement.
{"formula": "Rb3Y3PuO8", "space_group": "R-3m", "property": "electric field gradients and quadrupole couplings", "method": {"name": "r²SCAN+U (U = 1 eV on Pu)", "program": "dft", "known_error": "In our tests on 74 crystals, none a known magnet or with a U, 83 quadrupole couplings lay typically 10% from the measured ones, but small ones can be far off, and in four salts with nearly degenerate d orbitals Fe's Mössbauer splittings were mostly 1.6 to 3 times too large."}, "notes": ["The gradients are for atoms at rest. Vzz is the tensor's principal value of largest size. A coupling is the size of eQVzz/h, for the isotope's tabulated quadrupole moment Q (Stone, IAEA, INDC(NDS)-0833, 2021). A site's number counts its element's sites in the structure's order.", "Spin–orbit coupling is left out, which can move the gradients at and beside Pu. In our tests it moved some heavy elements' by next to nothing, and Bi's in Bi₂Se₃ by over half.", "The gradients are those of the magnetic state, whose order, uneven filling of the orbitals or slight distortion can give a site a gradient or an asymmetry that the structure's symmetry forbids. Where it makes a site's atoms differ, the largest is given. An NQR line leaves out the hyperfine field of that order, which would split it.", "The remaining notes are on the crystal's structure and ground state.", "With spin–orbit coupling a gap in r²SCAN+U is usually too narrow, so it needn't be nearer the real one than the gap without.", "r²SCAN+U can choose the wrong magnetic order, or give one to a crystal that really has none."], "caution": "The crystal's structure or ground state is in some doubt; see the notes after the results.", "structure": {"cell": {"a": 6.967, "c": 19.733}, "sites": [["Rb", "9d", 0.5, 0, 0.5], ["Y", "9e", 0.5, 0, 0], ["Pu", "3a", 0, 0, 0], ["O", "6c", 0, 0, 0.276], ["O", "18h", 0.163, 0.837, 0.055]], "relaxed_in": "r²SCAN+U (U = 1 eV on Pu)", "starting_structure": "a calculated one from the Alexandria database"}, "values": {"sites": {"Rb": {"Vzz_1e21_V_per_m2": -10.4, "asymmetry": 0.43, "Vzz_axis": "along c", "isotope": "87Rb", "quadrupole_coupling_size_MHz": 33.6, "highest_NQR_line_MHz": 17.3}, "Y": {"Vzz_1e21_V_per_m2": 10.3, "asymmetry": 0.04}, "Pu": {"Vzz_1e21_V_per_m2": null}, "O1": {"Vzz_1e21_V_per_m2": 0.33, "asymmetry": 0.0, "isotope": "17O", "quadrupole_coupling_size_MHz": 0.207, "highest_NQR_line_MHz": 0.062}, "O2": {"Vzz_1e21_V_per_m2": 1.19, "asymmetry": 0.33, "isotope": "17O", "quadrupole_coupling_size_MHz": 0.735, "highest_NQR_line_MHz": 0.216}}}, "ground_state": {"method": "r²SCAN+U", "program": "dft", "energy_above_hull_meV_per_atom": 33, "magnetic_order": "ferromagnetic", "kind_of_order_is_decided_in_this_method": false}, "notes_on_the_results": {"notes": ["In 10²¹ V/m², Vzz comes out as +67.2 (asymmetry 0.00) at Pu. That isn't given as a value, since the f shell may be partly filled, and this calculation can't be relied on for which of its orbitals are filled.", "The remaining notes are on the crystal's structure and ground state.", "The ground state's moments on plutonium are the spins alone, without the orbital moments that spin–orbit coupling brings. The real moments on plutonium, and their order, may be quite different, or they may vanish.", "The magnetic order is undecided, since the lowest states are too close to rank with confidence.", "The electrons with a U may settle in several states, and this is the lowest that a search found in this cell."]}, "run_times": {"this_property": ["r²SCAN+U single point with electric field gradients (15 atoms, 162 k-points, spin-polarised): 25 s on 16 vCPUs (Intel Xeon)."]}}